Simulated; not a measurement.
{"formula": "MgRh2As", "space_group": "P4/mmm", "property": "orbital make-up of the electronic states", "method": {"name": "r²SCAN, with Löwdin's projections of the states", "program": "our DFT code", "known_error": "In our tests on 61 crystals, our DFT code and VASP agreed within 0.05 eV on a centre and 1 point on a share nine times in ten, but another choice of orbitals often changes a share by 10 to 60% of itself, and typically moves a centre by 0.1 eV, or by 0.3 for an early metal's d and 0.7 for a metal's p."}, "notes": ["Our DFT code projects the states on free atoms' orbitals, made orthogonal by Löwdin's method, and our own script averages over energy, so counts and shares are approximate.", "A shell's centre is the mean energy of the middle 80% of its filled states, over all its element's atoms, and its marks are the means around their 10% and 90% points. Its count includes its share of the bonds, so a formally empty shell has one too.", "Energies are from the Fermi level, and states are counted down to −12 eV, or −17 for As 4s and As 4p. A shell may have gaps between its marks, so its centre is a mean and needn't be a level. Weight in a distant band can pull a mark far out, and the centre too.", "Densities of states are of both spins, and are converged to about 5%, except beside narrow peaks and in dips. Those at the Fermi level are averaged over about 0.1 eV, so beside a steep edge they take in its tail.", "The rest of the states lies in shells that aren't named, such as most elements' outer s, or in no orbital, as between the atoms. Most metals' empty p shells aren't projected on, so their neighbours' counts and shares take in part of that weight."], "values": {"filled_shells": {"Rh 4d": {"electrons_per_atom": 8.5, "centre_eV": -2.75, "lower_mark_eV": -5.1, "upper_mark_eV": -1.2}, "As 4s": {"electrons_per_atom": 1.7, "centre_eV": -12.37, "lower_mark_eV": -13.3, "upper_mark_eV": -5.9}, "As 4p": {"electrons_per_atom": 3.6, "centre_eV": -5.2, "lower_mark_eV": -6.9, "upper_mark_eV": -1.8}}, "states_at_the_fermi_level_per_eV_per_atom": 0.34, "mean_states_per_eV_per_atom_in_ranges_from_the_fermi_level": {"−1.5 to 0 eV": 0.58, "−0.3 to 0 eV": 0.33, "0 to 0.3 eV": 0.41, "0 to 1.5 eV": 0.47}, "shares_at_the_fermi_level_percent": {"Rh 4d": 55, "As 4p": 20, "As 4s": 6, "the rest": 19}, "states_at_the_fermi_level_per_eV_per_atom_of_its_element": {"Rh 4d": 0.37, "As 4s": 0.081, "As 4p": 0.27}}, "structure": {"cell": {"a": 4.09, "c": 3.41}, "sites": [["Mg", "1a", 0, 0, 0], ["Rh", "2e", 0, 0.5, 0.5], ["As", "1c", 0.5, 0.5, 0]], "relaxed_in": "r²SCAN", "starting_structure": "a calculated one from the Alexandria database"}, "ground_state": {"method": "r²SCAN", "program": "our DFT code", "energy_above_hull_meV_per_atom": 119, "magnetic_order": "none"}, "notes_on_the_results": {"notes": ["Within 1.5 eV of the Fermi level the density of states, per eV and atom and averaged over about 0.1 eV, is highest (1.30) at the lower end of that range. Within 1.5 eV of the Fermi level it is lowest (0.29) at the upper end of that range."]}, "run_times": {"this_property": ["Our DFT code, r²SCAN single point with density of states (4 atoms, 810 k-points, 4,864-point k-mesh for the density of states): 24 s on 4 vCPUs (Intel Xeon)."]}}